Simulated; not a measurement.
{"formula": "Ca2HfH8", "space_group": "Imm2", "property": "spin–orbit splittings at the band edges", "method": {"name": "r²SCAN with spin–orbit coupling", "program": "dft", "known_error": "In our tests on 11 semiconductors with no atom heavier than tellurium, r²SCAN's split-off energies were typically 5% under the measured ones (in Carrier and Wei, arXiv:cond-mat/0403409), while its gaps are usually too narrow, and its spin splittings have had only one test against measurement (Sakano et al., arXiv:1205.3005)."}, "notes": ["The bands, and so the gap, were made self-consistent with spin–orbit coupling, with no atom moved.", "Coordinates of k are in the reciprocal axes of the conventional cell.", "The remaining notes are on the crystal's structure and ground state.", "The gap in r²SCAN is typically 20 to 30% too narrow, by our tests."], "values": {"r²SCAN_gap_without_the_coupling_eV": 2.8, "r²SCAN_gap_with_the_coupling_eV": 2.77, "valence_top_at": "near k = (0.45, 0.02, 0)", "conduction_bottom_at": "near k = (0.02, 0.95, 0)", "valence_spin_splitting_meV": 35, "conduction_spin_splitting_meV": 18, "conduction_spin_splitting_coefficient_α_eV_Å": 0.25}, "structure": {"cell": {"a": 5.209, "b": 10.381, "c": 3.839}, "sites": [["Ca", "4d", 0, 0.3253, 0], ["Hf", "2a", 0, 0, 0.1294], ["H", "4c", 0.2518, 0, 0.4851], ["H", "4d", 0, 0.1567, 0.4264], ["H", "8e", 0.244, 0.3663, 0.4963]], "relaxed_in": "r²SCAN", "starting_structure": "a guess, made by putting other elements into another crystal's structure, and relaxing or resizing it with learned potentials"}, "ground_state": {"method": "r²SCAN", "program": "dft", "energy_above_hull_meV_per_atom": 0, "magnetic_order": "none"}, "notes_on_the_results": {"notes": ["Without the coupling, neither edge is a threefold level that lies clear of the other bands, so no split-off energy is given.", "Spins at the valence edge: the band's two branches lie 35 meV apart, with their spins along [0 1 0]. The edge is a valley away from the k-points at which time reversal makes them meet, so it has no linear coefficient. Of such points the band comes nearest to the edge at the zone-boundary point k = (0.5, 0.5, 0), 121 meV lower, near which its branches part by 2αk, with α of 0.40 eV Å roughly along [3 1 0] and next to nothing across it.", "Spins at the conduction edge: the band's two branches lie 18 meV apart. The edge lies 0.036 Å⁻¹ from the zone-boundary point k = (0, 1, 0), where time reversal makes them meet, and 5.1 meV lower than the band there. Near that point they part by 2αk, with a linear coefficient α of 0.25 eV Å across [0 0 1] and next to nothing along it. The spins circle round the point at right angles to k, in Rashba's pattern. Their component along any one axis makes up at most 50% of their squared length, with each direction of k weighted by its splitting squared. Rashba's pattern makes up 100% of the spins' squared length, with the same weights."]}, "run_times": {"this_property": ["r²SCAN+SOC single point with band energies (11 atoms, 96 k-points, with a search for the band edges over many further k-points): 22 s on 16 vCPUs (Intel Xeon)."]}}